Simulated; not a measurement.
{"formula": "Cu3Au", "space_group": "Pm-3m", "property": "dilute substitutional solute", "of": {"solute": "Sn"}, "method": {"name": "r²SCAN supercell, relaxed in a fixed cell and corrected for its strain", "program": "dft", "known_error": "In pure non-magnetic metals, plain r²SCAN missed 22 measured heats of solution by 0.13 eV on average and up to 0.5, 32 changes of volume by 0.6 Å³ and up to 3.8, with transition metals' the worst, and 18 bindings with a vacancy by 0.07 eV and up to 0.2, and all three heats at saturation were 0.3 to 0.7 eV too high; no compound was checked."}, "notes": ["One atom of Sn took the place of one of Au or Cu in a supercell of 64 atoms that repeats every 10.6 Å, and the atoms were relaxed in the fixed cell. Each of two unlike sites was calculated.", "The values leave out spin–orbit coupling."], "structure": {"cell": {"a": 3.734}, "sites": [["Cu", "3c", 0, 0.5, 0.5], ["Au", "1a", 0, 0, 0]], "relaxed_in": "r²SCAN", "starting_structure": "a measured one from the Crystallography Open Database"}, "values": {"replaces": "Au", "heat_of_solution_from_its_element_eV": 0.47, "chemical_potential_of_the_replaced_atom_for_that_heat_from_its_element_eV": -0.17, "heat_of_solution_at_saturation_eV": 0.57, "change_of_volume_Å3_per_solute_atom": 4.2}, "ground_state": {"method": "r²SCAN", "program": "dft", "energy_above_hull_meV_per_atom": 0, "magnetic_order": "none"}, "notes_on_the_results": {"notes": ["Its heat of solution on Au is 0.47 eV, counted from grey Sn (space group Fd-3m). That is for the growth of the host that favours the solute most, with a chemical potential, counted from the element at 0 K, of −0.17 eV for Au, in equilibrium with elemental Cu. The heat would be 0.64 eV on Cu, in the growth that favours each. So those differences needn't be site preferences. The Sn prefers the site of Au to that of Cu by 0.19 eV where the host is grown poorest in Au, and the site of Au to that of Cu by 0.08 eV where it is poorest in Cu. At saturation the heat on Au is 0.57 eV, with chemical potentials, counted from the elements at 0 K, of −0.10 eV for Sn and −0.17 eV for Au, in equilibrium with elemental Cu and solid AuSn from the Materials Project. The higher the heat at saturation, the less dissolves. r²SCAN puts grey tin about 0.1 eV too low beside the metal, which raises a heat that is counted from it.", "With the Sn on Au, relaxing moves the nearest atoms: 12 Cu by 0.02 Å outwards. The Sn stays on the site, and as nearest neighbours has 12 Cu at 2.66 Å. By the cell's stress and the host's bulk modulus, each atom of Sn would swell the crystal by 4.2 Å³, or 32% of a mean atom's volume. This state has no moments, and no run started with one on the solute.", "On Cu the Sn would change the volume by +11.0 Å³, and has 8 Cu at 2.71 Å and 4 Au at 2.73 Å.", "No site between the atoms was calculated. Each cell was relaxed again after the Sn had been pushed 0.3 Å off its place, so that no symmetry could hold it. That gained no more than 0.02 eV. A lower form may still have been missed. Zero-point motion and the entropy of vibrations are left out."]}, "run_times": {"this_property": ["Choice of a supercell: 2 s on 16 vCPUs (Intel Xeon).", "r²SCAN single point, 3 runs (4 atoms, 3,456 k-points): 9 s each on 4 vCPUs (AMD EPYC), summing to 27 s.", "r²SCAN single point, 4 runs (64 atoms): from 25 s (3×3×3 k-mesh, spin-polarised) to 1.8 min (6×6×6 k-mesh) on 16 vCPUs (AMD EPYC), summing to 4.0 min.", "r²SCAN relaxation in a fixed cell, 6 runs (64 atoms, 3×3×3 k-mesh): from 18 s to 2.1 min (both of those: 4 steps) on 16 vCPUs (AMD EPYC), summing to 5.7 min.", "Together these used 2.6 vCPU-hours.", "Its runs, timed or not, include those on the perfect crystal, but not any shared ones behind its elements' energies and its competing phases."]}}